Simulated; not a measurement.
{"formula": "SrZrSi2O7", "space_group": "P2_1/c", "property": "phonon spectrum", "method": {"name": "harmonic phonons by finite displacements in r²SCAN", "program": "The DFT code for the forces and phonopy 4.13 for the interpolation, with our own scripts for the force constants and sums", "known_error": "In our tests of r²SCAN on insulators without moments, the highest optical frequency at Γ, without any longitudinal shift, was typically 1.3% from the measured one (91 crystals) and the entropy at 298 K 1.2% (62), with nine in ten within about 6 and 4%, but one soft polar mode was 30% too low."}, "notes": ["The force constants are from frozen waves at 8 distinct wavevectors, on a superlattice that is at least 15 Å across.", "The LO–TO splitting is from Born charges and ε∞ found by perturbation theory with r²SCAN.", "The optical frequencies at Γ are without the shift of the longitudinal modes.", "The sums over the modes are given whether or not the crystal survives to each temperature, and leave out anharmonicity and thermal expansion.", "An instability between the calculated wavevectors could be missed, as could a weak one to a uniform strain.", "The Debye temperature is that of a Debye spectrum with the same mean frequency, and can lie far from the usual one, which rests on the sound waves.", "The dispersion's lines are in the reciprocal axes of the conventional cell, and run from Γ up to the wave that doubles the primitive cell. A point with * is interpolated, which is least sure for the lowest branches, and can make a real mode imaginary. At ζ = 0 the longitudinal modes have their shift for that direction. Only the lowest and the highest modes are listed, and … stands for the rest.", "Wavevectors q are in the reciprocal axes of the conventional cell.", "The remaining notes are on the crystal's structure and ground state.", "The gap in r²SCAN is typically 20 to 30% too narrow, by our tests."], "structure": {"cell": {"a": 7.782, "b": 8.085, "c": 10.087, "beta": 111.87}, "sites": [["Sr", "4e", 0.2168, 0.0181, 0.2052], ["Zr", "4e", 0.2437, 0.0112, 0.7543], ["Si", "4e", 0.1754, 0.7139, 0.9599], ["Si", "4e", 0.4353, 0.2477, 0.5421], ["O", "4e", 0.0251, 0.5921, 0.8498], ["O", "4e", 0.1317, 0.5944, 0.406], ["O", "4e", 0.196, 0.7053, 0.1251], ["O", "4e", 0.3103, 0.2301, 0.8752], ["O", "4e", 0.3285, 0.1345, 0.6176], ["O", "4e", 0.3678, 0.6553, 0.9384], ["O", "4e", 0.4884, 0.079, 0.1296]], "relaxed_in": "r²SCAN", "starting_structure": "a measured one from the Crystallography Open Database"}, "values": {"has_imaginary_modes": false, "highest_frequency_cm-1": 1118, "optical_frequencies_at_gamma_cm-1": [73, 80, 82, 85, 86, 88, 90, 97, 99, 101, 109, 114, 123, 125, 133, 140, 144, 147, 153, 155, 161, 163, 166, 167, 167, 171, 176, 183, 189, 200, 202, 207, 215, 217, 219, 219, 221, 227, 232, 238, 239, 240, 256, 257, 258, 265, 273, 280, 280, 281, 281, 288, 300, 315, 315, 318, 323, 327, 327, 332, 345, 356, 357, 368, 368, 382, 390, 397, 401, 401, 407, 429, 432, 433, 446, 448, 462, 464, 469, 470, 470, 493, 498, 506, 509, 525, 526, 529, 534, 543, 549, 554, 563, 575, 583, 592, 605, 696, 704, 707, 722, 863, 866, 869, 870, 886, 895, 909, 917, 917, 923, 924, 936, 943, 944, 945, 951, 955, 960, 971, 977, 1002, 1004, 1005, 1010, 1021, 1073, 1086, 1106], "highest_longitudinal_frequency_at_gamma_cm-1": 1118, "frequencies_at_zone_boundary_cm-1": {"q = (0, 0, 1/2)": [52, 52, 67, 67, 79, 79, 84, 84, 95, 95, 99, 99, 107, 107, 131, 131, 134, 134, 145, 145, 150, 150, 157, 157, 162, 162, 163, 163, 177, 177, 184, 184, 189, 189, 206, 206, 207, 207, 228, 228, 231, 231, 239, 239, 246, 246, 257, 257, 267, 267, 278, 278, 288, 288, 303, 303, 322, 322, 330, 330, 332, 332, 338, 338, 361, 361, 379, 379, 390, 390, 401, 401, 413, 413, 420, 420, 444, 444, 455, 455, 464, 464, 470, 470, 496, 496, 510, 510, 529, 529, 531, 531, 547, 547, 560, 560, 582, 582, 596, 596, 699, 699, 716, 716, 867, 867, 868, 868, 890, 890, 915, 915, 918, 918, 926, 926, 948, 948, 954, 954, 966, 966, 995, 995, 1004, 1004, 1007, 1007, 1069, 1069, 1110, 1110], "q = (1/2, 0, 1/2)": [61, 61, 74, 74, 84, 84, 95, 95, 106, 106, 114, 114, 124, 124, 126, 126, 138, 138, 142, 142, 151, 151, 157, 157, 161, 161, 164, 164, 184, 184, 188, 188, 197, 197, 208, 208, 216, 216, 220, 220, 226, 226, 233, 233, 246, 246, 253, 253, 267, 267, 270, 270, 279, 279, 289, 289, 318, 318, 322, 322, 332, 332, 341, 341, 352, 352, 363, 363, 393, 393, 398, 398, 405, 405, 427, 427, 442, 442, 456, 456, 476, 476, 495, 495, 503, 503, 519, 519, 529, 529, 538, 538, 544, 544, 558, 558, 583, 583, 605, 605, 693, 693, 705, 705, 867, 867, 871, 871, 889, 889, 900, 900, 930, 930, 939, 939, 947, 947, 952, 952, 971, 971, 993, 993, 1004, 1004, 1017, 1017, 1059, 1059, 1094, 1094], "q = (0, 1/2, 1/2)": [64, 64, 72, 72, 76, 76, 80, 80, 98, 98, 98, 98, 106, 106, 110, 110, 133, 133, 140, 140, 151, 151, 152, 152, 162, 162, 167, 167, 185, 185, 190, 190, 202, 202, 205, 205, 218, 218, 229, 229, 232, 232, 243, 243, 250, 250, 260, 260, 270, 270, 272, 272, 289, 289, 293, 293, 315, 315, 325, 325, 325, 325, 338, 338, 360, 360, 365, 365, 390, 390, 397, 397, 418, 418, 419, 419, 446, 446, 449, 449, 467, 467, 469, 469, 499, 499, 500, 500, 531, 531, 536, 536, 557, 557, 562, 562, 584, 584, 596, 596, 706, 706, 712, 712, 866, 866, 869, 869, 900, 900, 914, 914, 916, 916, 930, 930, 948, 948, 952, 952, 974, 974, 985, 985, 1007, 1007, 1008, 1008, 1064, 1064, 1093, 1093], "q = (1/2, 0, 0)": [64, 66, 74, 77, 81, 81, 87, 89, 102, 110, 111, 113, 114, 122, 125, 126, 133, 136, 139, 142, 150, 150, 151, 155, 162, 163, 163, 171, 182, 188, 189, 198, 198, 201, 208, 213, 213, 215, 219, 224, 226, 226, 233, 234, 235, 240, 249, 263, 264, 268, 276, 276, 281, 286, 290, 294, 308, 317, 323, 328, 337, 337, 339, 340, 350, 350, 353, 356, 381, 392, 394, 408, 411, 419, 423, 424, 428, 449, 451, 460, 471, 476, 491, 496, 496, 509, 515, 524, 526, 531, 537, 539, 544, 553, 555, 570, 585, 586, 588, 611, 693, 694, 703, 706, 867, 867, 869, 873, 889, 893, 895, 904, 917, 929, 930, 942, 946, 951, 958, 958, 974, 977, 985, 994, 994, 1014, 1015, 1018, 1048, 1073, 1086, 1098], "q = (0, 1/2, 0)": [68, 68, 72, 72, 77, 77, 91, 91, 97, 97, 110, 110, 112, 112, 118, 118, 130, 130, 135, 135, 145, 145, 149, 149, 162, 162, 164, 164, 177, 177, 190, 190, 202, 202, 205, 205, 220, 220, 226, 226, 230, 230, 238, 238, 245, 245, 265, 265, 266, 266, 272, 272, 278, 278, 293, 293, 311, 311, 324, 324, 333, 333, 349, 349, 359, 359, 368, 368, 394, 394, 404, 404, 415, 415, 429, 429, 439, 439, 456, 456, 467, 467, 471, 471, 496, 496, 504, 504, 527, 527, 537, 537, 553, 553, 560, 560, 582, 582, 596, 596, 705, 705, 714, 714, 866, 866, 869, 869, 894, 894, 914, 914, 925, 925, 944, 944, 947, 947, 953, 953, 967, 967, 983, 983, 1004, 1004, 1009, 1009, 1055, 1055, 1095, 1095], "q = (1/2, 1/2, 0)": [69, 69, 78, 78, 96, 96, 104, 104, 110, 110, 114, 114, 121, 121, 130, 130, 135, 135, 138, 138, 143, 143, 155, 155, 156, 156, 169, 169, 178, 178, 192, 192, 199, 199, 207, 207, 213, 213, 220, 220, 228, 228, 236, 236, 243, 243, 258, 258, 261, 261, 273, 273, 277, 277, 295, 295, 306, 306, 327, 327, 338, 338, 341, 341, 354, 354, 357, 357, 390, 390, 403, 403, 409, 409, 419, 419, 437, 437, 451, 451, 479, 479, 493, 493, 503, 503, 513, 513, 529, 529, 536, 536, 554, 554, 562, 562, 574, 574, 613, 613, 695, 695, 704, 704, 866, 866, 869, 869, 895, 895, 902, 902, 926, 926, 931, 931, 950, 950, 959, 959, 978, 978, 996, 996, 1001, 1001, 1015, 1015, 1057, 1057, 1082, 1082], "q = (1/2, 1/2, 1/2)": [73, 73, 77, 77, 87, 87, 95, 95, 101, 101, 108, 108, 118, 118, 128, 128, 134, 134, 140, 140, 152, 152, 154, 154, 166, 166, 172, 172, 180, 180, 192, 192, 202, 202, 208, 208, 212, 212, 216, 216, 227, 227, 240, 240, 244, 244, 252, 252, 268, 268, 269, 269, 278, 278, 292, 292, 310, 310, 322, 322, 333, 333, 340, 340, 353, 353, 360, 360, 392, 392, 399, 399, 410, 410, 421, 421, 436, 436, 454, 454, 481, 481, 491, 491, 504, 504, 510, 510, 532, 532, 532, 532, 555, 555, 557, 557, 580, 580, 609, 609, 696, 696, 702, 702, 866, 866, 870, 870, 893, 893, 902, 902, 930, 930, 939, 939, 948, 948, 954, 954, 978, 978, 991, 991, 1007, 1007, 1010, 1010, 1061, 1061, 1080, 1080]}, "dispersion_cm-1": {"(ζ, 0, 0)": {"ζ = 0": [0, 0, 0, 73, 80, 82, 85, 86, 88, 90, 99, 101, 102, 109, 114, 123, 125, "…", 1021, 1052, 1086, 1087, 1106], "ζ = 1/4*": [41, 41, 68, 70, 83, 86, 87, 89, 92, 102, 106, 108, 108, 115, 116, "…", 1020, 1050, 1079, 1086, 1102], "ζ = 1/2": [64, 66, 74, 77, 81, 81, 87, 89, 102, 110, 111, 113, 114, 122, 125, 126, "…", 1018, 1048, 1073, 1086, 1098]}, "(0, ζ, 0)": {"ζ = 0": [0, 0, 0, 76, 80, 82, 85, 86, 88, 90, 97, 99, 104, 114, 118, 123, 125, "…", 1021, 1029, 1073, 1086, 1112], "ζ = 1/4*": [37, 49, 58, 73, 77, 82, 87, 89, 89, 97, 97, 101, 107, 114, 120, "…", 1013, 1040, 1068, 1088, 1106], "ζ = 1/2": [68, 68, 72, 72, 77, 77, 91, 91, 97, 97, 110, 110, 112, 112, 118, 118, 130, 130, 135, 135, 145, 145, 149, 149, 162, 162, 164, 164, 177, 177, "…", 983, 983, 1004, 1004, 1009, 1009, 1055, 1055, 1095, 1095]}, "(0, 0, ζ)": {"ζ = 0": [0, 0, 0, 73, 80, 82, 85, 86, 89, 90, 98, 99, 101, 109, 114, 123, 125, "…", 1021, 1049, 1086, 1106, 1112], "ζ = 1/4*": [29, 42, 59, 68, 76, 76, 81, 89, 90, 91, 94, 105, 107, 109, 118, "…", 1013, 1056, 1080, 1108, 1112], "ζ = 1/2": [52, 52, 67, 67, 79, 79, 84, 84, 95, 95, 99, 99, 107, 107, 131, 131, 134, 134, 145, 145, 150, 150, 157, 157, 162, 162, 163, 163, 177, 177, "…", 995, 995, 1004, 1004, 1007, 1007, 1069, 1069, 1110, 1110]}}, "density_of_states": {"bin_width_cm-1": 100, "percent_of_modes": [7, 18, 17, 11, 11, 10, 2, 2, 5, 11, 6, 0]}, "mean_frequency_cm-1": 450, "mean_frequency_by_element_cm-1": {"Sr": 123, "Zr": 230, "Si": 595, "O": 486}, "debye_temperature_of_the_mean_frequency_K": 862, "widest_gap_cm-1": 141, "branch_groups": [{"branches": 100, "range_cm-1": [0, 615], "kinetic_energy_percent": {"O": 62, "Si": 14, "Sr": 12, "Zr": 12}}, {"branches": 4, "range_cm-1": [692, 722], "kinetic_energy_percent": {"Si": 50, "O": 49}}, {"branches": 4, "range_cm-1": [863, 875], "kinetic_energy_percent": {"O": 79, "Si": 21}}, {"branches": 24, "range_cm-1": [886, 1118], "kinetic_energy_percent": {"O": 69, "Si": 31}}], "zero_point_energy_meV_per_atom": 83.6, "vibrational_free_energy_meV_per_atom": {"50 K": 83, "100 K": 82, "200 K": 74, "298 K": 59, "600 K": -19, "1000 K": -175}, "vibrational_entropy_J_per_K_mol_atoms": {"50 K": 1.1, "100 K": 4.4, "200 K": 11.4, "298 K": 17.5, "600 K": 31.3, "1000 K": 43.1}, "isochoric_heat_capacity_J_per_K_mol_atoms": {"50 K": 2.6, "100 K": 7.1, "200 K": 13.3, "298 K": 17.0, "600 K": 22.0, "1000 K": 23.8}, "isochoric_specific_heat_at_298_K_J_per_g_K": 0.54, "mean_on_site_force_constant_N_per_m": {"Sr": 98, "Zr": 381, "Si": 744, "O": 305}, "rms_displacement_along_one_axis_at_298_K_Å": {"Sr": 0.092, "Zr": 0.064, "Si": 0.068, "O": 0.092}, "rms_displacement_along_one_axis_at_0_K_Å": {"Sr": 0.043, "Zr": 0.033, "Si": 0.041, "O": 0.058}, "rms_displacement_by_axis_at_298_K_Å": {"Sr": {"a": 0.085, "b": 0.093, "c": 0.091}, "Zr": {"a": 0.063, "b": 0.064, "c": 0.063}, "Si": {"a": 0.066, "b": 0.072, "c": 0.066}, "O": {"a": 0.094, "b": 0.093, "c": 0.089}}}, "ground_state": {"method": "r²SCAN", "program": "dft", "energy_above_hull_meV_per_atom": 9, "magnetic_order": "none"}, "notes_on_the_results": {"notes": ["The zone's boundary is listed only where a wave doubles the cell. The softest mode there has 32% of its kinetic energy on Sr, 30% on O, 23% on Zr and 15% on Si, and moves the atoms mostly along a."]}, "run_times": {"this_property": ["r²SCAN single point, 300 runs: from 15 s (44 atoms, 32 k-points) to 51 s (88 atoms, 16 k-points) on 16 vCPUs (AMD EPYC), summing to 2.9 h.", "r²SCAN DFPT permittivity and Born charges with their ground state (44 atoms, 3×3×3 k-mesh, further k-points of its own for the field's response): 38 s on 16 vCPUs (AMD EPYC).", "phonopy, phonon spectrum and thermal properties from given force constants (44 atoms): 12 s on 4 vCPUs (AMD EPYC).", "phonopy, phonon density of states from given force constants (44 atoms): 4 s on 4 vCPUs (AMD EPYC).", "phonopy, phonon dispersion from given force constants (44 atoms): 2 s on 4 vCPUs (AMD EPYC).", "Together these used 46 vCPU-hours."]}}